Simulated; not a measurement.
{"formula": "CsNaPdH2", "space_group": "I4mm", "property": "spin–orbit splittings at the band edges", "method": {"name": "r²SCAN with spin–orbit coupling", "program": "dft", "known_error": "In our tests on 11 semiconductors with no atom heavier than tellurium, r²SCAN's split-off energies were typically 5% under the measured ones (in Carrier and Wei, arXiv:cond-mat/0403409), while its gaps are usually too narrow, and its spin splittings have had only one test against measurement (Sakano et al., arXiv:1205.3005)."}, "notes": ["The bands, and so the gap, were made self-consistent with spin–orbit coupling, with no atom moved.", "Coordinates of k are in the reciprocal axes of the conventional cell."], "structure": {"cell": {"a": 3.94, "c": 14.491}, "sites": [["Cs", "2a", 0, 0, 0], ["Na", "2a", 0, 0, 0.2448], ["Pd", "2a", 0, 0, 0.6762], ["H", "2a", 0, 0, 0.56], ["H", "2a", 0, 0, 0.7909]], "relaxed_in": "r²SCAN", "starting_structure": "a calculated one from the Open Quantum Materials Database"}, "values": {"r²SCAN_gap_without_the_coupling_eV": 0.62, "r²SCAN_gap_with_the_coupling_eV": 0.6, "valence_top_at": "near k = (0.5, 0.5, 0.17)", "conduction_bottom_at": "near k = (0.5, 0, 0.03)", "valence_spin_splitting_meV": 0, "valence_spin_splitting_coefficient_α_eV_Å": 0.13, "conduction_spin_splitting_meV": 23}, "ground_state": {"method": "r²SCAN", "program": "dft", "energy_above_hull_meV_per_atom": 81, "magnetic_order": "none"}, "notes_on_the_results": {"notes": ["Without the coupling, neither edge is a threefold level that lies clear of the other bands, so no split-off energy is given.", "Spins at the valence edge: the band's two branches lie within 1 meV of each other. Near the zone-boundary point k = (0.5, 0.5, 0) they part by 2αk, with a linear coefficient α of 0.13 eV Å along [1 −1 0], 0.08 along [1 1 0], and next to nothing at right angles to both. The spins circle round the point at right angles to k, in Rashba's pattern. Their component along any one axis makes up at most 75% of their squared length, with each direction of k weighted by its splitting squared. The points that are equivalent to it, or nearly, have other axes, and over them all the share is 50%. Rashba's pattern makes up 94% of the spins' squared length, with the same weights.", "Spins at the conduction edge: the band's two branches lie 23 meV apart. The edge is a valley away from the k-points at which time reversal makes them meet, so it has no linear coefficient. Of such points the band comes nearest to the edge at the zone-boundary point k = (0.5, 0, 0.5), 38 meV higher, near which its branches part by 2αk, with α of 0.26 eV Å roughly along [1 0 0], 0.10 along [0 1 0], and next to nothing at right angles to both.", "The remaining notes are on the crystal's structure and ground state.", "At its size, the gap in r²SCAN is typically 20 to 40% too narrow, by our tests, and can be under half the real one."]}, "run_times": {"this_property": ["r²SCAN+SOC single point with band energies (5 atoms, 147 k-points, with a search for the band edges over many further k-points): 14 s on 16 vCPUs (Intel Xeon)."]}}